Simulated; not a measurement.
{"material": "ScNi on ZnSe(001)", "family": "metallic compounds on III–V and II–VI semiconductors", "design": {"semiconductor": "ZnSe", "face": "(001)", "contact": "ScNi"}, "name": "ScNi on ZnSe(001)", "semiconductor": "ZnSe", "semiconductor_face": "(001)", "contact": "ScNi", "contact_structure": "relaxed from COD 1523178", "contact_space_group": "Pm-3m", "spin": "none, so any magnetic order is left out", "terminating_element": null, "segregated_element": null, "method": "Periodic cells of alternating semiconductor and contact, each with two interfaces and its own orientation of the contact, which takes the strain. The learned potential PET-MAD chose each cell's endings and arrangement. Our DFT code then relaxed all but the semiconductor's middle in r²SCAN (PAW, 480 eV). A barrier joins r²SCAN's Fermi level to the bulk's HSE06 band edges through the electrostatic potential in that middle, with spin–orbit coupling in the valence edge. It and the interface energy are means of the cell's two interfaces. The interface energy is against the bulk semiconductor and the strained contact, whose strain energy is the learned potential's, at the chemical potentials given, which are in the middle of any range that is left free, and against the pure element for any added atoms. That with no reservoir has each cell at the potentials that favour it least, of those that the two crystals allow. A relaxation has settled once its forces are under 0.12 eV/Å and the next step promises under 0.03 eV, or once they are under 0.35 eV/Å and two steps have gained under 0.03 eV.", "check_against_measurements": {"summary": "This method failed its comparison with measurements on such contacts. Against 47 published barriers of cleanly laid contacts on III–V crystals, nearly all pure metals and two on an antimony-covered face, it was 0.30 eV off (root mean square), and 0.19 eV too low on average. The difference between two contacts on one crystal was 0.22 eV off, which is worse than the 0.17 eV of predicting none, though the difference between two semiconductors under one metal did beat that. These compounds, the ordered alloys and interface energies are unchecked. So these values are this method's, and aren't known to be a real contact's.", "properties": {}}, "notes": ["every interface is clean and at 0 K; the search lets the outer 3 to 4 Å of each crystal mix, which for a reactive metal can take up most or all of the contact, as that may be only 11 Å thick", "the search is short and can miss the lowest arrangement, and the barriers have no image lowering or band bending", "the k-mesh is shifted to leave out the zone's centre, so states at a band's very edge aren't sampled; a negative barrier means that the Fermi level lies in the band, and its size is rough", "VASP supplied the band edges' small steps from the k-mesh to the true extrema, and the spin–orbit shift", "the comparison with measurements above has no II–VI crystal; in a separate one, electron barriers on ZnS, ZnTe and CdTe were nearly 0.4 eV too low"], "caution": "Some of these results are doubtful; see the notes after them.", "electron_barrier_eV": 0.56, "hole_barrier_eV": 1.73, "hse06_band_gap_eV": 2.29, "interface_energy_J_per_m2": -0.8, "interface_energy_with_no_reservoir_J_per_m2": 0.18, "values_are": "means over the cells", "cells_without_a_result": 0, "barrier_standard_error_eV": 0.25, "barrier_standard_error_is": "from the difference between a cell's two interfaces", "chemical_potentials_against_the_elements_eV": {"Zn": -0.85, "Se": -0.85, "Sc": -0.49, "Ni": -0.49}, "cells": [{"contact_face": "(100)", "contact_strains_percent": [0.7, 0.7], "area_angstrom2": 80.3, "formula": "Ni32Sc40Se47Zn39", "electron_barrier_eV": 0.54, "hole_barrier_eV": 1.75, "interface_energy_J_per_m2": -0.73, "rough_electron_barriers_at_the_semiconductors_upper_and_lower_faces_from_the_field_in_its_middle_eV": [-0.08, 1.15], "k_mesh": [4, 4, 1], "largest_force_eV_per_angstrom": 0.11, "relaxation_settled": true, "thickest_mixed_layer_angstrom": 1.1, "contact_atoms": 72, "contact_atoms_over_3.6_angstrom_from_the_semiconductors": 47, "structure_from_the_learned_potential": {"lattice_angstrom": [[4.007, 8.015, 0.0], [-8.015, 4.007, 0.0], [-3.406, 2.436, 39.605]], "species": ["Sc", "Sc", "Sc", "Sc", "Sc", "Sc", "Sc", "Sc", "Ni", "Ni", "Ni", "Ni", "Ni", "Ni", "Ni", "Ni", "Sc", "Sc", "Sc", "Sc", "Sc", "Sc", "Se", "Sc", "Se", "Se", "Se", "Se", "Se", "Zn", "Zn", "Zn", "Zn", "Se", "Se", "Se", "Se", "Se", "Zn", "Zn", "Zn", "Zn", "Zn", "Se", "Se", "Se", "Se", "Se", "Zn", "Zn", "Zn", "Zn", "Zn", "Se", "Se", "Se", "Se", "Se", "Zn", "Zn", "Zn", "Zn", "Zn", "Se", "Se", "Se", "Se", "Se", "Zn", "Zn", "Zn", "Zn", "Zn", "Se", "Se", "Se", "Se", "Se", "Zn", "Zn", "Zn", "Zn", "Zn", "Se", "Se", "Se", "Se", "Se", "Zn", "Zn", "Zn", "Zn", "Zn", "Se", "Se", "Se", "Se", "Se", "Zn", "Zn", "Zn", "Zn", "Zn", "Sc", "Se", "Se", "Se", "Se", "Se", "Se", "Sc", "Sc", "Sc", "Sc", "Sc", "Sc", "Sc", "Sc", "Ni", "Ni", "Ni", "Ni", "Ni", "Ni", "Ni", "Ni", "Sc", "Sc", "Sc", "Sc", "Sc", "Sc", "Sc", "Sc", "Ni", "Ni", "Ni", "Ni", "Ni", "Ni", "Ni", "Ni", "Sc", "Sc", "Sc", "Sc", "Sc", "Sc", "Sc", "Sc", "Ni", "Ni", "Ni", "Ni", "Ni", "Ni", "Ni", "Ni"], "cartesian_positions_angstrom": [[-3.649, 4.619, -16.611], [-0.545, 5.571, -16.533], [2.474, 6.493, -16.504], [-4.472, 7.665, -16.403], [-6.661, 3.584, -16.432], [-1.564, 8.598, -16.362], [-2.668, 1.548, -16.272], [0.383, 2.568, -15.99], [-1.911, 3.771, -15.085], [-5.239, 5.536, -15.013], [3.222, 8.226, -14.957], [-4.828, 2.745, -14.956], [0.534, 7.326, -14.924], [-2.502, 6.53, -14.918], [1.71, 4.784, -14.793], [-3.513, 9.705, -14.623], [-0.557, 5.282, -13.487], [-6.8, 4.122, -13.313], [-1.59, 1.939, -13.236], [-1.005, 8.662, -13.271], [-3.641, 4.36, -13.267], [-4.367, 7.471, -13.219], [0.988, 3.062, -13.196], [2.338, 6.691, -13.019], [-3.286, 9.607, -12.055], [-3.793, 2.272, -11.499], [-0.523, 0.559, -11.292], [0.113, 6.53, -11.274], [-3.956, 5.916, -11.208], [-1.973, 6.0, -9.852], [-1.879, 10.058, -9.809], [-1.987, 1.922, -9.809], [1.633, 6.081, -9.357], [-6.011, 7.901, -8.673], [-6.009, 4.103, -8.651], [-2.0, 8.022, -8.496], [-1.909, 3.976, -8.513], [1.958, 8.112, -8.211], [-4.07, 4.016, -7.185], [-4.116, 8.03, -7.144], [0.138, 3.967, -7.11], [-7.84, 3.965, -7.068], [-0.106, 8.045, -6.915], [-0.012, 10.093, -5.642], [-4.006, 6.011, -5.718], [-4.006, 9.99, -5.664], [0.022, 1.988, -5.666], [-0.008, 5.968, -5.655], [2.004, 6.011, -4.25], [-2.004, 2.004, -4.25], [-2.004, 6.011, -4.25], [-2.004, 10.018, -4.25], [-6.011, 6.011, -4.25], [2.004, 8.014, -2.834], [-2.004, 4.007, -2.834], [-2.004, 8.014, -2.834], [-6.011, 4.007, -2.834], [-6.011, 8.014, -2.834], [-4.007, 8.014, -1.417], [0.0, 0.0, -1.417], [0.0, 4.007, -1.417], [0.0, 8.014, -1.417], [-4.007, 4.007, -1.417], [-4.007, 10.018, 0.0], [0.0, 2.004, 0.0], [0.0, 6.011, 0.0], [0.0, 10.018, 0.0], [-4.007, 6.011, 0.0], [-2.004, 6.011, 1.417], [-2.004, 10.018, 1.417], [-6.011, 6.011, 1.417], [2.004, 6.011, 1.417], [-2.004, 2.004, 1.417], [-2.004, 8.014, 2.834], [-6.011, 4.007, 2.834], [-6.011, 8.014, 2.834], [2.004, 8.014, 2.834], [-2.004, 4.007, 2.834], [0.0, 4.007, 4.25], [0.0, 8.014, 4.25], [-4.007, 4.007, 4.25], [-4.007, 8.014, 4.25], [0.0, 0.0, 4.25], [0.012, 5.999, 5.717], [-0.009, 10.011, 5.682], [-4.06, 6.023, 5.669], [-3.975, 10.014, 5.69], [0.002, 2.012, 5.708], [-2.057, 6.025, 7.024], [-2.017, 1.977, 7.056], [2.057, 6.007, 7.093], [-6.024, 5.986, 7.118], [-1.986, 10.03, 7.102], [-2.309, 3.997, 8.464], [-1.877, 7.996, 8.502], [2.116, 8.031, 8.534], [-6.012, 4.009, 8.586], [1.992, 3.995, 8.594], [-0.442, 4.842, 9.586], [0.144, 7.15, 9.687], [-3.863, 7.871, 9.788], [-3.957, 11.96, 9.991], [-4.14, 4.145, 10.124], [1.685, 5.139, 11.188], [-3.748, 9.801, 11.345], [-4.49, 6.341, 11.616], [-0.662, 4.162, 12.132], [0.849, 7.531, 12.124], [-4.024, 2.923, 12.236], [0.209, 0.919, 12.23], [-3.726, 8.154, 13.593], [-3.052, 5.077, 13.786], [-1.749, 2.164, 13.814], [1.393, 2.876, 13.65], [2.996, 7.039, 13.77], [-0.676, 8.849, 13.943], [-5.965, 3.798, 13.923], [0.076, 5.788, 14.1], [2.336, 4.875, 14.99], [-1.993, 6.944, 15.307], [-2.882, 9.923, 15.334], [-5.019, 5.84, 15.386], [1.246, 8.245, 15.486], [-3.909, 2.992, 15.524], [-1.247, 4.082, 15.572], [0.042, 1.005, 15.522], [-3.969, 7.963, 16.838], [1.017, 3.128, 16.795], [3.03, 6.912, 16.895], [-3.054, 5.014, 17.067], [-0.941, 9.023, 16.985], [-6.035, 3.992, 17.02], [-1.923, 2.034, 17.056], [0.018, 6.085, 17.047], [-2.954, 9.94, 18.51], [-1.964, 7.002, 18.531], [1.083, 8.023, 18.55], [2.024, 4.992, 18.567], [-5.077, 6.04, 18.497], [-4.015, 2.987, 18.619], [-0.978, 4.095, 18.529], [0.044, 1.021, 18.523], [-3.969, 7.982, 20.011], [-3.022, 5.018, 20.224], [0.025, 5.999, 20.124], [1.014, 3.014, 19.985], [-5.994, 4.008, 20.141], [-0.959, 8.987, 20.082], [-1.967, 2.065, 20.112], [3.076, 7.005, 20.023], [-2.974, 10.017, 21.601], [-1.979, 6.883, 21.707], [1.154, 7.994, 21.486], [2.096, 5.068, 21.567], [-5.0, 5.959, 21.694], [-4.047, 3.048, 21.692], [-1.103, 4.14, 21.74], [-0.027, 0.957, 21.588]]}, "structure_relaxed_in_r2scan": {"lattice_angstrom": [[4.007, 8.015, 0.0], [-8.015, 4.007, 0.0], [-3.373, 2.419, 39.623]], "species": ["Sc", "Sc", "Sc", "Sc", "Sc", "Sc", "Sc", "Sc", "Ni", "Ni", "Ni", "Ni", "Ni", "Ni", "Ni", "Ni", "Sc", "Sc", "Sc", "Sc", "Sc", "Sc", "Se", "Sc", "Se", "Se", "Se", "Se", "Se", "Zn", "Zn", "Zn", "Zn", "Se", "Se", "Se", "Se", "Se", "Zn", "Zn", "Zn", "Zn", "Zn", "Se", "Se", "Se", "Se", "Se", "Zn", "Zn", "Zn", "Zn", "Zn", "Se", "Se", "Se", "Se", "Se", "Zn", "Zn", "Zn", "Zn", "Zn", "Se", "Se", "Se", "Se", "Se", "Zn", "Zn", "Zn", "Zn", "Zn", "Se", "Se", "Se", "Se", "Se", "Zn", "Zn", "Zn", "Zn", "Zn", "Se", "Se", "Se", "Se", "Se", "Zn", "Zn", "Zn", "Zn", "Zn", "Se", "Se", "Se", "Se", "Se", "Zn", "Zn", "Zn", "Zn", "Zn", "Sc", "Se", "Se", "Se", "Se", "Se", "Se", "Sc", "Sc", "Sc", "Sc", "Sc", "Sc", "Sc", "Sc", "Ni", "Ni", "Ni", "Ni", "Ni", "Ni", "Ni", "Ni", "Sc", "Sc", "Sc", "Sc", "Sc", "Sc", "Sc", "Sc", "Ni", "Ni", "Ni", "Ni", "Ni", "Ni", "Ni", "Ni", "Sc", "Sc", "Sc", "Sc", "Sc", "Sc", "Sc", "Sc", "Ni", "Ni", "Ni", "Ni", "Ni", "Ni", "Ni", "Ni"], "cartesian_positions_angstrom": [[-3.677, 4.67, -16.518], [-0.59, 5.562, -16.512], [2.444, 6.502, -16.473], [-4.478, 7.673, -16.392], [-6.677, 3.622, -16.437], [-1.577, 8.62, -16.373], [-2.692, 1.556, -16.226], [0.331, 2.577, -16.006], [-1.928, 3.777, -15.072], [-5.351, 5.63, -14.935], [3.214, 8.235, -14.978], [-4.866, 2.802, -14.963], [0.474, 7.297, -14.936], [-2.467, 6.617, -14.88], [1.784, 4.777, -14.757], [-3.526, 9.673, -14.685], [-0.533, 5.242, -13.506], [-6.818, 4.083, -13.336], [-1.554, 1.937, -13.237], [-1.013, 8.729, -13.342], [-3.645, 4.36, -13.27], [-4.304, 7.504, -13.173], [1.071, 2.953, -13.302], [2.343, 6.702, -13.062], [-3.274, 9.612, -11.962], [-3.763, 2.263, -11.505], [-0.497, 0.556, -11.279], [0.132, 6.478, -11.275], [-3.975, 5.891, -11.182], [-1.968, 5.988, -9.892], [-1.907, 10.052, -9.824], [-1.974, 1.909, -9.828], [1.643, 6.08, -9.383], [-6.0, 7.9, -8.652], [-5.999, 4.095, -8.627], [-1.989, 8.011, -8.484], [-1.903, 3.965, -8.509], [1.97, 8.101, -8.203], [-4.057, 4.01, -7.194], [-4.103, 8.023, -7.15], [0.138, 3.968, -7.118], [-7.833, 3.962, -7.068], [-0.098, 8.039, -6.924], [-0.01, 10.086, -5.628], [-4.004, 6.005, -5.698], [-4.004, 9.984, -5.649], [0.023, 1.99, -5.652], [-0.008, 5.966, -5.638], [2.004, 6.011, -4.25], [-2.004, 2.004, -4.25], [-2.004, 6.011, -4.25], [-2.004, 10.018, -4.25], [-6.011, 6.011, -4.25], [2.004, 8.014, -2.834], [-2.004, 4.007, -2.834], [-2.004, 8.014, -2.834], [-6.011, 4.007, -2.834], [-6.011, 8.014, -2.834], [-4.007, 8.014, -1.417], [0.0, 0.0, -1.417], [0.0, 4.007, -1.417], [0.0, 8.014, -1.417], [-4.007, 4.007, -1.417], [-4.007, 10.018, 0.0], [0.0, 2.004, 0.0], [0.0, 6.011, 0.0], [0.0, 10.018, 0.0], [-4.007, 6.011, 0.0], [-2.004, 6.011, 1.417], [-2.004, 10.018, 1.417], [-6.011, 6.011, 1.417], [2.004, 6.011, 1.417], [-2.004, 2.004, 1.417], [-2.004, 8.014, 2.834], [-6.011, 4.007, 2.834], [-6.011, 8.014, 2.834], [2.004, 8.014, 2.834], [-2.004, 4.007, 2.834], [0.0, 4.007, 4.25], [0.0, 8.014, 4.25], [-4.007, 4.007, 4.25], [-4.007, 8.014, 4.25], [0.0, 0.0, 4.25], [0.012, 6.0, 5.7], [-0.006, 10.012, 5.669], [-4.065, 6.022, 5.653], [-3.972, 10.014, 5.679], [-0.007, 2.014, 5.699], [-2.063, 6.015, 7.024], [-2.023, 1.982, 7.08], [2.058, 6.007, 7.096], [-6.027, 5.983, 7.123], [-1.981, 10.036, 7.115], [-2.325, 4.008, 8.463], [-1.883, 7.987, 8.485], [2.101, 8.022, 8.526], [-6.024, 4.013, 8.576], [1.989, 4.0, 8.556], [-0.415, 4.794, 9.573], [0.118, 7.131, 9.689], [-3.864, 7.877, 9.799], [-3.971, 11.953, 10.012], [-4.166, 4.159, 10.159], [1.709, 5.154, 11.2], [-3.736, 9.808, 11.313], [-4.497, 6.334, 11.58], [-0.616, 4.118, 12.053], [0.84, 7.507, 12.094], [-4.017, 2.902, 12.243], [0.187, 0.894, 12.252], [-3.684, 8.166, 13.583], [-3.096, 5.071, 13.79], [-1.731, 2.187, 13.828], [1.416, 2.838, 13.632], [2.94, 7.04, 13.786], [-0.631, 8.808, 13.963], [-5.991, 3.748, 13.928], [0.054, 5.725, 14.045], [2.389, 4.809, 14.948], [-2.011, 6.932, 15.279], [-2.854, 9.871, 15.356], [-5.023, 5.853, 15.399], [1.294, 8.283, 15.506], [-3.943, 3.026, 15.52], [-1.248, 4.114, 15.551], [0.055, 1.04, 15.51], [-3.98, 7.98, 16.866], [1.028, 3.129, 16.797], [3.056, 6.935, 16.881], [-3.036, 5.052, 17.039], [-0.925, 9.0, 16.988], [-6.016, 3.996, 17.008], [-1.922, 2.075, 17.028], [0.051, 6.082, 17.002], [-2.95, 9.939, 18.499], [-1.955, 7.009, 18.517], [1.12, 8.037, 18.507], [2.028, 5.01, 18.597], [-5.088, 6.028, 18.505], [-4.006, 3.017, 18.614], [-0.994, 4.113, 18.543], [0.039, 1.025, 18.528], [-3.979, 7.973, 20.034], [-3.029, 5.022, 20.216], [0.027, 6.031, 20.11], [0.992, 3.035, 20.03], [-5.997, 4.013, 20.152], [-0.964, 8.995, 20.088], [-1.986, 2.057, 20.106], [3.081, 7.005, 20.044], [-2.963, 9.998, 21.627], [-1.974, 6.895, 21.708], [1.152, 7.999, 21.514], [2.093, 5.062, 21.59], [-5.045, 5.971, 21.701], [-4.052, 3.038, 21.705], [-1.078, 4.149, 21.732], [-0.007, 0.99, 21.613]]}}, {"contact_face": "(100)", "contact_strains_percent": [-5.1, -5.1], "area_angstrom2": 80.3, "formula": "Ni36Sc46Se47Zn39", "electron_barrier_eV": 0.42, "hole_barrier_eV": 1.87, "interface_energy_J_per_m2": -1.01, "rough_electron_barriers_at_the_semiconductors_upper_and_lower_faces_from_the_field_in_its_middle_eV": [0.77, 0.06], "k_mesh": [4, 4, 1], "largest_force_eV_per_angstrom": 0.08, "relaxation_settled": true, "thickest_mixed_layer_angstrom": 4.3, "contact_atoms": 82, "contact_atoms_over_3.6_angstrom_from_the_semiconductors": 46, "structure_from_the_learned_potential": {"lattice_angstrom": [[4.007, 8.015, 0.0], [-8.015, 4.007, 0.0], [2.042, -5.28, 40.805]], "species": ["Ni", "Ni", "Ni", "Ni", "Ni", "Ni", "Ni", "Ni", "Zn", "Ni", "Sc", "Sc", "Sc", "Sc", "Sc", "Sc", "Sc", "Zn", "Se", "Se", "Sc", "Se", "Se", "Sc", "Se", "Se", "Sc", "Zn", "Zn", "Zn", "Se", "Se", "Se", "Se", "Se", "Zn", "Zn", "Zn", "Zn", "Zn", "Se", "Se", "Se", "Se", "Se", "Zn", "Zn", "Zn", "Zn", "Zn", "Se", "Se", "Se", "Se", "Se", "Zn", "Zn", "Zn", "Zn", "Zn", "Se", "Se", "Se", "Se", "Se", "Zn", "Zn", "Zn", "Zn", "Zn", "Se", "Se", "Se", "Se", "Se", "Zn", "Zn", "Zn", "Zn", "Zn", "Se", "Se", "Se", "Se", "Se", "Zn", "Zn", "Zn", "Zn", "Zn", "Se", "Se", "Se", "Se", "Se", "Zn", "Zn", "Sc", "Se", "Sc", "Sc", "Se", "Se", "Se", "Se", "Se", "Ni", "Sc", "Sc", "Sc", "Sc", "Sc", "Zn", "Zn", "Sc", "Ni", "Ni", "Ni", "Ni", "Ni", "Ni", "Ni", "Ni", "Sc", "Sc", "Sc", "Sc", "Sc", "Sc", "Sc", "Sc", "Sc", "Ni", "Ni", "Ni", "Ni", "Ni", "Ni", "Ni", "Ni", "Ni", "Sc", "Sc", "Sc", "Sc", "Sc", "Sc", "Sc", "Sc", "Sc", "Ni", "Ni", "Ni", "Ni", "Ni", "Ni", "Ni", "Ni", "Ni", "Sc", "Sc", "Sc", "Sc", "Sc", "Sc", "Sc", "Sc", "Sc"], "cartesian_positions_angstrom": [[2.798, 6.951, -15.67], [-1.462, 5.501, -15.638], [-2.466, 3.037, -15.426], [-0.151, 1.53, -15.422], [-3.871, 6.916, -15.397], [-2.764, 9.745, -15.391], [0.198, 3.908, -15.041], [-5.234, 4.156, -15.024], [-5.612, 8.81, -14.705], [1.82, 8.566, -14.241], [0.166, 6.475, -13.969], [-5.986, 6.288, -13.875], [-0.334, 9.884, -13.948], [-3.783, 11.556, -13.671], [-3.014, 5.048, -13.711], [-1.128, 2.701, -13.235], [-3.352, 8.325, -13.308], [-5.402, 3.962, -12.485], [-1.067, 8.084, -12.068], [-0.665, 5.038, -11.773], [1.634, 8.214, -11.59], [0.317, 1.59, -11.316], [-3.336, 2.82, -11.422], [1.744, 4.192, -11.356], [-4.254, 6.314, -11.462], [-4.41, 10.1, -11.392], [-1.861, 10.022, -10.493], [-2.044, 5.999, -9.935], [-5.924, 5.847, -9.53], [-1.665, 2.224, -9.574], [1.95, 8.02, -8.713], [1.958, 4.048, -8.605], [-2.03, 8.049, -8.612], [-5.942, 3.778, -8.434], [-1.97, 4.17, -8.306], [0.002, 8.03, -7.171], [-4.015, 8.029, -7.146], [3.933, 7.978, -7.15], [0.08, 4.037, -6.986], [-3.993, 3.982, -6.934], [0.004, 9.96, -5.662], [-4.019, 6.054, -5.685], [-4.025, 10.009, -5.721], [0.0, 1.968, -5.712], [0.022, 6.07, -5.684], [2.004, 6.011, -4.25], [-2.004, 2.004, -4.25], [-2.004, 6.011, -4.25], [-2.004, 10.018, -4.25], [-6.011, 6.011, -4.25], [2.004, 8.014, -2.834], [-2.004, 4.007, -2.834], [-2.004, 8.014, -2.834], [-6.011, 4.007, -2.834], [-6.011, 8.014, -2.834], [-4.007, 8.014, -1.417], [0.0, 0.0, -1.417], [0.0, 4.007, -1.417], [0.0, 8.014, -1.417], [-4.007, 4.007, -1.417], [-4.007, 10.018, 0.0], [0.0, 2.004, 0.0], [0.0, 6.011, 0.0], [0.0, 10.018, 0.0], [-4.007, 6.011, 0.0], [-2.004, 6.011, 1.417], [-2.004, 10.018, 1.417], [-6.011, 6.011, 1.417], [2.004, 6.011, 1.417], [-2.004, 2.004, 1.417], [-2.004, 8.014, 2.834], [-6.011, 4.007, 2.834], [-6.011, 8.014, 2.834], [2.004, 8.014, 2.834], [-2.004, 4.007, 2.834], [0.0, 4.007, 4.25], [0.0, 8.014, 4.25], [-4.007, 4.007, 4.25], [-4.007, 8.014, 4.25], [0.0, 0.0, 4.25], [-0.004, 6.003, 5.725], [0.014, 9.997, 5.689], [-3.97, 6.024, 5.628], [-3.983, 10.019, 5.678], [-0.067, 2.008, 5.663], [-6.017, 5.993, 6.924], [-1.972, 9.913, 7.112], [2.046, 6.032, 7.062], [-2.035, 6.147, 7.129], [-2.024, 1.936, 7.149], [-5.974, 4.055, 8.342], [-5.872, 7.954, 8.518], [-2.219, 8.039, 8.62], [-2.21, 4.004, 8.516], [2.07, 7.927, 8.658], [-0.017, 4.229, 9.414], [-0.147, 7.897, 9.703], [-5.863, 5.784, 10.13], [-0.199, 5.831, 11.305], [-2.457, 3.876, 11.212], [2.738, 7.847, 11.32], [-6.514, 3.737, 11.702], [0.295, 9.439, 11.637], [-0.212, 2.408, 11.34], [-3.739, 6.132, 11.632], [-4.838, 9.309, 12.241], [0.082, 0.892, 13.278], [-2.054, 9.865, 13.399], [0.87, 4.09, 13.319], [-1.533, 6.378, 13.621], [-5.076, 5.022, 13.727], [1.008, 9.147, 14.221], [-2.514, 3.814, 14.179], [-4.103, 7.885, 14.504], [3.0, 6.712, 14.447], [-0.791, 2.169, 15.018], [-1.783, 8.287, 15.324], [-4.703, 2.946, 15.362], [0.586, 6.914, 15.373], [-0.512, 4.537, 15.387], [-6.177, 6.815, 15.304], [-7.207, 4.386, 15.485], [-3.267, 5.728, 15.585], [0.149, 2.422, 17.305], [-5.267, 4.924, 17.068], [-2.548, 3.549, 16.947], [2.692, 7.883, 17.157], [-2.742, 10.292, 16.861], [-0.024, 9.006, 17.179], [1.515, 5.081, 16.872], [-3.988, 7.657, 17.195], [-1.265, 6.32, 17.094], [-0.622, 4.389, 18.752], [-5.898, 6.977, 18.824], [-3.283, 5.637, 18.661], [-1.965, 1.691, 18.843], [-7.262, 4.313, 18.737], [-4.635, 2.995, 18.726], [0.734, 7.019, 18.765], [-4.623, 9.726, 18.738], [-1.975, 8.349, 18.736], [0.073, 2.356, 20.533], [-5.278, 4.981, 20.437], [-2.604, 3.689, 20.341], [2.747, 7.702, 20.434], [-2.629, 10.337, 20.291], [0.046, 9.018, 20.465], [1.402, 5.013, 20.298], [-3.952, 7.649, 20.47], [-1.294, 6.343, 20.401], [-0.529, 4.405, 22.072], [-5.971, 7.009, 22.081], [-3.249, 5.677, 22.135], [-1.934, 1.659, 22.083], [-7.326, 4.418, 22.146], [-4.576, 2.992, 22.019], [0.719, 7.017, 22.014], [-4.724, 9.663, 22.0], [-1.941, 8.294, 22.053], [0.23, 2.392, 24.001], [-5.216, 4.82, 23.742], [-2.425, 3.667, 23.588], [2.595, 7.722, 23.757], [-2.741, 10.28, 23.453], [-0.016, 9.17, 23.847], [1.393, 5.074, 23.712], [-4.07, 7.614, 23.776], [-1.189, 6.461, 23.779]]}, "structure_relaxed_in_r2scan": {"lattice_angstrom": [[4.007, 8.015, 0.0], [-8.015, 4.007, 0.0], [2.062, -5.29, 40.818]], "species": ["Ni", "Ni", "Ni", "Ni", "Ni", "Ni", "Ni", "Ni", "Zn", "Ni", "Sc", "Sc", "Sc", "Sc", "Sc", "Sc", "Sc", "Zn", "Se", "Se", "Sc", "Se", "Se", "Sc", "Se", "Se", "Sc", "Zn", "Zn", "Zn", "Se", "Se", "Se", "Se", "Se", "Zn", "Zn", "Zn", "Zn", "Zn", "Se", "Se", "Se", "Se", "Se", "Zn", "Zn", "Zn", "Zn", "Zn", "Se", "Se", "Se", "Se", "Se", "Zn", "Zn", "Zn", "Zn", "Zn", "Se", "Se", "Se", "Se", "Se", "Zn", "Zn", "Zn", "Zn", "Zn", "Se", "Se", "Se", "Se", "Se", "Zn", "Zn", "Zn", "Zn", "Zn", "Se", "Se", "Se", "Se", "Se", "Zn", "Zn", "Zn", "Zn", "Zn", "Se", "Se", "Se", "Se", "Se", "Zn", "Zn", "Sc", "Se", "Sc", "Sc", "Se", "Se", "Se", "Se", "Se", "Ni", "Sc", "Sc", "Sc", "Sc", "Sc", "Zn", "Zn", "Sc", "Ni", "Ni", "Ni", "Ni", "Ni", "Ni", "Ni", "Ni", "Sc", "Sc", "Sc", "Sc", "Sc", "Sc", "Sc", "Sc", "Sc", "Ni", "Ni", "Ni", "Ni", "Ni", "Ni", "Ni", "Ni", "Ni", "Sc", "Sc", "Sc", "Sc", "Sc", "Sc", "Sc", "Sc", "Sc", "Ni", "Ni", "Ni", "Ni", "Ni", "Ni", "Ni", "Ni", "Ni", "Sc", "Sc", "Sc", "Sc", "Sc", "Sc", "Sc", "Sc", "Sc"], "cartesian_positions_angstrom": [[2.806, 6.949, -15.659], [-1.49, 5.524, -15.637], [-2.498, 3.081, -15.389], [-0.163, 1.505, -15.406], [-3.872, 6.919, -15.384], [-2.751, 9.756, -15.388], [0.174, 3.922, -15.047], [-5.21, 4.132, -15.0], [-5.662, 8.833, -14.658], [1.814, 8.567, -14.182], [0.116, 6.516, -13.98], [-5.986, 6.288, -13.934], [-0.359, 9.9, -13.917], [-3.794, 11.539, -13.642], [-3.028, 5.053, -13.687], [-1.135, 2.66, -13.255], [-3.353, 8.332, -13.327], [-5.418, 3.976, -12.484], [-1.086, 8.071, -12.048], [-0.665, 5.003, -11.797], [1.652, 8.234, -11.629], [0.33, 1.545, -11.322], [-3.354, 2.839, -11.376], [1.762, 4.213, -11.376], [-4.242, 6.333, -11.456], [-4.42, 10.12, -11.36], [-1.864, 10.042, -10.521], [-2.057, 5.997, -9.979], [-5.907, 5.838, -9.544], [-1.681, 2.21, -9.598], [1.951, 8.014, -8.676], [1.966, 4.039, -8.58], [-2.022, 8.032, -8.599], [-5.951, 3.78, -8.412], [-1.96, 4.17, -8.305], [0.002, 8.033, -7.185], [-4.008, 8.028, -7.163], [3.922, 7.978, -7.162], [0.09, 4.034, -6.993], [-3.99, 3.982, -6.949], [0.003, 9.963, -5.646], [-4.015, 6.052, -5.669], [-4.024, 10.008, -5.698], [0.001, 1.964, -5.691], [0.021, 6.069, -5.665], [2.004, 6.011, -4.25], [-2.004, 2.004, -4.25], [-2.004, 6.011, -4.25], [-2.004, 10.018, -4.25], [-6.011, 6.011, -4.25], [2.004, 8.014, -2.834], [-2.004, 4.007, -2.834], [-2.004, 8.014, -2.834], [-6.011, 4.007, -2.834], [-6.011, 8.014, -2.834], [-4.007, 8.014, -1.417], [0.0, 0.0, -1.417], [0.0, 4.007, -1.417], [0.0, 8.014, -1.417], [-4.007, 4.007, -1.417], [-4.007, 10.018, 0.0], [0.0, 2.004, 0.0], [0.0, 6.011, 0.0], [0.0, 10.018, 0.0], [-4.007, 6.011, 0.0], [-2.004, 6.011, 1.417], [-2.004, 10.018, 1.417], [-6.011, 6.011, 1.417], [2.004, 6.011, 1.417], [-2.004, 2.004, 1.417], [-2.004, 8.014, 2.834], [-6.011, 4.007, 2.834], [-6.011, 8.014, 2.834], [2.004, 8.014, 2.834], [-2.004, 4.007, 2.834], [0.0, 4.007, 4.25], [0.0, 8.014, 4.25], [-4.007, 4.007, 4.25], [-4.007, 8.014, 4.25], [0.0, 0.0, 4.25], [-0.001, 6.004, 5.703], [0.021, 10.0, 5.668], [-3.973, 6.025, 5.611], [-3.982, 10.018, 5.658], [-0.07, 2.007, 5.648], [-6.024, 6.003, 6.931], [-1.965, 9.929, 7.118], [2.047, 6.028, 7.071], [-2.033, 6.13, 7.14], [-2.027, 1.935, 7.173], [-5.958, 4.061, 8.326], [-5.865, 7.952, 8.495], [-2.206, 8.044, 8.594], [-2.205, 4.007, 8.498], [2.067, 7.924, 8.628], [-0.011, 4.214, 9.404], [-0.14, 7.872, 9.707], [-5.846, 5.773, 10.151], [-0.202, 5.826, 11.292], [-2.46, 3.854, 11.261], [2.788, 7.865, 11.341], [-6.486, 3.735, 11.694], [0.326, 9.448, 11.586], [-0.195, 2.405, 11.3], [-3.714, 6.147, 11.599], [-4.816, 9.338, 12.262], [0.179, 0.953, 13.25], [-2.06, 9.827, 13.373], [0.88, 4.067, 13.317], [-1.554, 6.365, 13.631], [-5.039, 5.022, 13.71], [0.991, 9.131, 14.178], [-2.524, 3.791, 14.193], [-4.127, 7.875, 14.421], [3.033, 6.744, 14.481], [-0.838, 2.111, 15.001], [-1.843, 8.28, 15.328], [-4.739, 2.931, 15.33], [0.576, 6.938, 15.398], [-0.516, 4.516, 15.364], [-6.16, 6.802, 15.279], [-7.204, 4.4, 15.474], [-3.275, 5.727, 15.584], [0.139, 2.406, 17.241], [-5.281, 4.919, 17.072], [-2.558, 3.567, 16.981], [2.676, 7.882, 17.154], [-2.743, 10.307, 16.894], [-0.009, 9.012, 17.102], [1.48, 5.073, 16.87], [-4.015, 7.655, 17.101], [-1.273, 6.329, 17.072], [-0.617, 4.381, 18.736], [-5.909, 6.984, 18.809], [-3.293, 5.644, 18.636], [-1.984, 1.715, 18.842], [-7.265, 4.294, 18.747], [-4.629, 2.984, 18.743], [0.718, 7.006, 18.779], [-4.638, 9.729, 18.71], [-1.984, 8.352, 18.669], [0.066, 2.351, 20.504], [-5.283, 4.988, 20.459], [-2.611, 3.706, 20.388], [2.743, 7.7, 20.429], [-2.634, 10.327, 20.345], [0.033, 9.009, 20.44], [1.395, 5.018, 20.334], [-3.952, 7.649, 20.428], [-1.308, 6.347, 20.414], [-0.521, 4.399, 22.102], [-5.964, 7.016, 22.097], [-3.255, 5.708, 22.177], [-1.945, 1.661, 22.078], [-7.33, 4.416, 22.158], [-4.574, 2.986, 22.008], [0.715, 7.019, 21.999], [-4.72, 9.635, 22.021], [-1.955, 8.271, 22.108], [0.217, 2.387, 23.981], [-5.224, 4.801, 23.789], [-2.448, 3.674, 23.64], [2.598, 7.718, 23.782], [-2.74, 10.269, 23.528], [-0.012, 9.174, 23.831], [1.41, 5.07, 23.784], [-4.081, 7.601, 23.875], [-1.167, 6.451, 23.819]]}}, {"contact_face": "(110)", "contact_strains_percent": [0.7, -5.1], "area_angstrom2": 80.3, "formula": "Ni34Sc38Se46Zn40", "electron_barrier_eV": 0.72, "hole_barrier_eV": 1.57, "interface_energy_J_per_m2": -0.66, "rough_electron_barriers_at_the_semiconductors_upper_and_lower_faces_from_the_field_in_its_middle_eV": [0.95, 0.48], "k_mesh": [4, 4, 1], "largest_force_eV_per_angstrom": 0.086, "relaxation_settled": true, "thickest_mixed_layer_angstrom": 3.5, "contact_atoms": 72, "contact_atoms_over_3.6_angstrom_from_the_semiconductors": 31, "structure_from_the_learned_potential": {"lattice_angstrom": [[4.007, 8.015, 0.0], [-8.015, 4.007, 0.0], [0.789, 0.776, 38.671]], "species": ["Ni", "Sc", "Ni", "Sc", "Ni", "Sc", "Ni", "Sc", "Ni", "Sc", "Sc", "Ni", "Zn", "Zn", "Se", "Sc", "Sc", "Ni", "Ni", "Ni", "Zn", "Sc", "Ni", "Se", "Se", "Sc", "Sc", "Sc", "Se", "Se", "Sc", "Zn", "Zn", "Se", "Se", "Se", "Se", "Se", "Zn", "Zn", "Zn", "Zn", "Zn", "Se", "Se", "Se", "Se", "Se", "Zn", "Zn", "Zn", "Zn", "Zn", "Se", "Se", "Se", "Se", "Se", "Zn", "Zn", "Zn", "Zn", "Zn", "Se", "Se", "Se", "Se", "Se", "Zn", "Zn", "Zn", "Zn", "Zn", "Se", "Se", "Se", "Se", "Se", "Zn", "Zn", "Zn", "Zn", "Zn", "Se", "Se", "Se", "Se", "Se", "Zn", "Zn", "Zn", "Zn", "Zn", "Se", "Se", "Se", "Se", "Se", "Zn", "Zn", "Zn", "Se", "Se", "Se", "Se", "Se", "Sc", "Sc", "Sc", "Zn", "Sc", "Sc", "Zn", "Sc", "Ni", "Sc", "Ni", "Se", "Ni", "Ni", "Ni", "Ni", "Sc", "Ni", "Ni", "Sc", "Ni", "Sc", "Sc", "Sc", "Sc", "Ni", "Ni", "Ni", "Ni", "Ni", "Ni", "Ni", "Ni", "Ni", "Sc", "Sc", "Sc", "Sc", "Sc", "Sc", "Ni", "Ni", "Ni", "Ni", "Ni", "Ni", "Sc", "Sc", "Sc", "Sc", "Sc", "Sc"], "cartesian_positions_angstrom": [[0.351, 1.848, -16.115], [-3.337, 11.237, -16.047], [-0.164, 7.151, -16.04], [2.044, 8.595, -15.961], [2.566, 5.659, -15.863], [0.151, 4.494, -15.742], [-2.965, 8.337, -15.791], [-2.506, 5.748, -15.708], [-4.838, 4.4, -15.74], [-0.683, 9.766, -15.56], [-5.278, 6.992, -15.475], [-2.274, 3.098, -15.444], [1.523, 6.83, -13.993], [-1.206, 7.484, -13.871], [-6.114, 3.654, -13.746], [-0.526, 2.143, -13.632], [-3.876, 9.366, -13.603], [-1.152, 4.802, -13.537], [-3.491, 6.807, -13.474], [0.968, 9.135, -13.514], [1.369, 4.43, -13.225], [-3.411, 3.854, -13.217], [0.015, 6.201, -12.09], [-4.11, 5.815, -11.392], [0.099, 9.836, -11.32], [1.913, 7.503, -11.202], [-1.937, 7.613, -11.104], [-6.007, 3.606, -11.074], [-0.016, 1.664, -11.023], [-3.873, 9.831, -11.008], [-0.093, 4.399, -10.507], [-5.814, 6.126, -9.598], [-2.196, 2.01, -9.48], [1.904, 4.234, -8.617], [-1.97, 4.175, -8.567], [-1.983, 7.956, -8.536], [1.95, 7.869, -8.479], [-5.936, 3.985, -8.452], [-3.941, 8.06, -7.159], [-0.082, 7.969, -7.075], [3.993, 7.995, -7.103], [0.0, 3.982, -7.044], [-3.962, 4.039, -7.002], [0.018, 10.007, -5.691], [-4.016, 6.07, -5.698], [-4.012, 10.011, -5.7], [-0.002, 1.974, -5.689], [-0.002, 5.989, -5.653], [2.004, 6.011, -4.25], [-2.004, 2.004, -4.25], [-2.004, 6.011, -4.25], [-2.004, 10.018, -4.25], [-6.011, 6.011, -4.25], [2.004, 8.014, -2.834], [-2.004, 4.007, -2.834], [-2.004, 8.014, -2.834], [-6.011, 4.007, -2.834], [-6.011, 8.014, -2.834], [-4.007, 8.014, -1.417], [0.0, 0.0, -1.417], [0.0, 4.007, -1.417], [0.0, 8.014, -1.417], [-4.007, 4.007, -1.417], [-4.007, 10.018, 0.0], [0.0, 2.004, 0.0], [0.0, 6.011, 0.0], [0.0, 10.018, 0.0], [-4.007, 6.011, 0.0], [-2.004, 6.011, 1.417], [-2.004, 10.018, 1.417], [-6.011, 6.011, 1.417], [2.004, 6.011, 1.417], [-2.004, 2.004, 1.417], [-2.004, 8.014, 2.834], [-6.011, 4.007, 2.834], [-6.011, 8.014, 2.834], [2.004, 8.014, 2.834], [-2.004, 4.007, 2.834], [0.0, 4.007, 4.25], [0.0, 8.014, 4.25], [-4.007, 4.007, 4.25], [-4.007, 8.014, 4.25], [0.0, 0.0, 4.25], [-0.054, 6.007, 5.664], [-0.015, 10.023, 5.672], [-3.964, 5.999, 5.663], [-3.981, 10.033, 5.667], [-0.029, 1.997, 5.707], [1.981, 6.034, 6.969], [-5.971, 5.912, 7.015], [-1.998, 9.94, 7.136], [-2.063, 2.049, 7.12], [-2.014, 6.108, 7.182], [-5.88, 7.996, 8.331], [1.77, 7.983, 8.487], [-5.818, 3.977, 8.548], [-2.069, 4.041, 8.589], [-1.843, 8.047, 8.621], [-0.023, 0.108, 9.167], [0.135, 3.922, 9.527], [-3.916, 8.101, 9.733], [-0.006, 5.89, 11.086], [-0.108, 1.828, 11.07], [-3.945, 2.194, 11.107], [-4.236, 6.088, 11.243], [-4.138, 10.142, 11.339], [1.759, 7.964, 11.318], [-2.191, 4.352, 11.409], [-6.007, 3.916, 11.599], [-0.878, 8.024, 12.88], [-3.938, 8.073, 13.296], [0.471, 5.736, 13.705], [-4.028, 5.167, 13.64], [-0.38, 1.492, 13.741], [-4.419, 10.896, 13.752], [-3.676, 2.457, 13.754], [1.394, 8.166, 13.89], [1.61, 3.395, 13.964], [-1.697, 4.101, 14.066], [-2.17, 9.676, 13.983], [-6.158, 3.952, 14.158], [-2.069, 6.48, 14.341], [-0.775, 8.416, 15.839], [2.276, 4.582, 15.996], [-2.286, 1.903, 15.947], [-5.496, 5.842, 15.983], [0.264, 0.529, 16.128], [1.997, 7.248, 16.1], [-3.422, 9.91, 16.086], [-0.099, 3.366, 16.156], [-2.833, 4.597, 16.176], [-0.442, 5.894, 16.266], [-3.208, 7.276, 16.261], [-5.088, 3.111, 16.162], [3.308, 6.614, 18.32], [1.265, 2.501, 18.273], [0.515, 7.866, 18.256], [-1.458, 3.934, 18.352], [-2.048, 9.192, 18.184], [-4.126, 5.23, 18.328], [0.962, 5.283, 18.378], [-1.08, 1.26, 18.305], [-1.818, 6.575, 18.476], [-3.747, 2.492, 18.282], [-4.481, 7.926, 18.339], [-6.391, 3.85, 18.386], [2.305, 4.583, 20.801], [0.251, 0.671, 20.5], [-0.365, 5.98, 20.678], [-2.477, 1.907, 20.579], [-3.09, 7.222, 20.85], [-5.02, 3.236, 20.692], [-0.059, 3.338, 20.52], [1.991, 7.242, 20.542], [-2.737, 4.506, 20.748], [-0.747, 8.6, 20.586], [-5.348, 5.96, 20.56], [-3.406, 9.801, 20.601]]}, "structure_relaxed_in_r2scan": {"lattice_angstrom": [[4.007, 8.015, 0.0], [-8.015, 4.007, 0.0], [0.804, 0.779, 38.729]], "species": ["Ni", "Sc", "Ni", "Sc", "Ni", "Sc", "Ni", "Sc", "Ni", "Sc", "Sc", "Ni", "Zn", "Zn", "Se", "Sc", "Sc", "Ni", "Ni", "Ni", "Zn", "Sc", "Ni", "Se", "Se", "Sc", "Sc", "Sc", "Se", "Se", "Sc", "Zn", "Zn", "Se", "Se", "Se", "Se", "Se", "Zn", "Zn", "Zn", "Zn", "Zn", "Se", "Se", "Se", "Se", "Se", "Zn", "Zn", "Zn", "Zn", "Zn", "Se", "Se", "Se", "Se", "Se", "Zn", "Zn", "Zn", "Zn", "Zn", "Se", "Se", "Se", "Se", "Se", "Zn", "Zn", "Zn", "Zn", "Zn", "Se", "Se", "Se", "Se", "Se", "Zn", "Zn", "Zn", "Zn", "Zn", "Se", "Se", "Se", "Se", "Se", "Zn", "Zn", "Zn", "Zn", "Zn", "Se", "Se", "Se", "Se", "Se", "Zn", "Zn", "Zn", "Se", "Se", "Se", "Se", "Se", "Sc", "Sc", "Sc", "Zn", "Sc", "Sc", "Zn", "Sc", "Ni", "Sc", "Ni", "Se", "Ni", "Ni", "Ni", "Ni", "Sc", "Ni", "Ni", "Sc", "Ni", "Sc", "Sc", "Sc", "Sc", "Ni", "Ni", "Ni", "Ni", "Ni", "Ni", "Ni", "Ni", "Ni", "Sc", "Sc", "Sc", "Sc", "Sc", "Sc", "Ni", "Ni", "Ni", "Ni", "Ni", "Ni", "Sc", "Sc", "Sc", "Sc", "Sc", "Sc"], "cartesian_positions_angstrom": [[0.343, 1.883, -16.099], [-3.335, 11.269, -16.023], [-0.172, 7.156, -16.045], [2.027, 8.565, -15.937], [2.552, 5.696, -15.899], [0.154, 4.499, -15.738], [-2.985, 8.372, -15.819], [-2.514, 5.768, -15.7], [-4.833, 4.42, -15.774], [-0.687, 9.792, -15.575], [-5.283, 7.012, -15.501], [-2.251, 3.104, -15.464], [1.483, 6.803, -13.966], [-1.2, 7.468, -13.859], [-6.118, 3.647, -13.734], [-0.55, 2.145, -13.631], [-3.9, 9.37, -13.61], [-1.144, 4.812, -13.571], [-3.51, 6.831, -13.494], [0.988, 9.134, -13.565], [1.36, 4.41, -13.202], [-3.406, 3.868, -13.222], [-0.008, 6.178, -12.062], [-4.104, 5.83, -11.396], [0.106, 9.819, -11.346], [1.907, 7.465, -11.226], [-1.929, 7.595, -11.086], [-6.002, 3.583, -11.082], [-0.015, 1.682, -11.018], [-3.866, 9.824, -11.014], [-0.082, 4.429, -10.479], [-5.818, 6.135, -9.601], [-2.183, 2.011, -9.5], [1.919, 4.235, -8.584], [-1.973, 4.166, -8.544], [-1.986, 7.946, -8.507], [1.953, 7.875, -8.474], [-5.936, 3.994, -8.445], [-3.94, 8.067, -7.159], [-0.074, 7.969, -7.087], [3.994, 8.002, -7.117], [0.001, 3.975, -7.05], [-3.967, 4.041, -7.005], [0.014, 10.008, -5.677], [-4.016, 6.07, -5.677], [-4.01, 10.021, -5.68], [-0.0, 1.976, -5.675], [-0.0, 5.986, -5.64], [2.004, 6.011, -4.25], [-2.004, 2.004, -4.25], [-2.004, 6.011, -4.25], [-2.004, 10.018, -4.25], [-6.011, 6.011, -4.25], [2.004, 8.014, -2.834], [-2.004, 4.007, -2.834], [-2.004, 8.014, -2.834], [-6.011, 4.007, -2.834], [-6.011, 8.014, -2.834], [-4.007, 8.014, -1.417], [0.0, 0.0, -1.417], [0.0, 4.007, -1.417], [0.0, 8.014, -1.417], [-4.007, 4.007, -1.417], [-4.007, 10.018, 0.0], [0.0, 2.004, 0.0], [0.0, 6.011, 0.0], [0.0, 10.018, 0.0], [-4.007, 6.011, 0.0], [-2.004, 6.011, 1.417], [-2.004, 10.018, 1.417], [-6.011, 6.011, 1.417], [2.004, 6.011, 1.417], [-2.004, 2.004, 1.417], [-2.004, 8.014, 2.834], [-6.011, 4.007, 2.834], [-6.011, 8.014, 2.834], [2.004, 8.014, 2.834], [-2.004, 4.007, 2.834], [0.0, 4.007, 4.25], [0.0, 8.014, 4.25], [-4.007, 4.007, 4.25], [-4.007, 8.014, 4.25], [0.0, 0.0, 4.25], [-0.052, 6.01, 5.645], [-0.017, 10.022, 5.652], [-3.959, 5.999, 5.648], [-3.982, 10.029, 5.654], [-0.026, 1.996, 5.687], [1.98, 6.044, 6.97], [-5.971, 5.901, 7.01], [-1.999, 9.945, 7.14], [-2.064, 2.038, 7.118], [-2.009, 6.095, 7.189], [-5.876, 7.995, 8.306], [1.763, 7.979, 8.47], [-5.824, 3.978, 8.529], [-2.053, 4.028, 8.551], [-1.839, 8.043, 8.596], [-0.031, 0.102, 9.162], [0.147, 3.912, 9.529], [-3.911, 8.098, 9.722], [0.0, 5.846, 11.092], [-0.115, 1.815, 11.07], [-3.935, 2.215, 11.108], [-4.222, 6.092, 11.218], [-4.105, 10.144, 11.316], [1.723, 7.94, 11.344], [-2.189, 4.32, 11.4], [-6.016, 3.915, 11.612], [-0.892, 8.0, 12.928], [-3.949, 8.053, 13.279], [0.479, 5.707, 13.708], [-4.023, 5.167, 13.619], [-0.411, 1.482, 13.756], [-4.456, 10.917, 13.712], [-3.699, 2.456, 13.752], [1.365, 8.141, 13.861], [1.621, 3.362, 13.996], [-1.713, 4.099, 14.016], [-2.237, 9.694, 13.873], [-6.154, 3.966, 14.169], [-2.122, 6.47, 14.352], [-0.806, 8.409, 15.802], [2.265, 4.596, 16.08], [-2.329, 1.907, 15.982], [-5.476, 5.856, 16.009], [0.276, 0.532, 16.153], [2.004, 7.274, 16.056], [-3.415, 9.922, 16.035], [-0.107, 3.352, 16.159], [-2.814, 4.602, 16.14], [-0.425, 5.9, 16.259], [-3.207, 7.288, 16.304], [-5.057, 3.129, 16.167], [3.317, 6.606, 18.28], [1.258, 2.519, 18.282], [0.528, 7.88, 18.214], [-1.467, 3.912, 18.336], [-2.07, 9.206, 18.166], [-4.102, 5.237, 18.339], [0.956, 5.271, 18.389], [-1.085, 1.249, 18.336], [-1.781, 6.582, 18.454], [-3.762, 2.504, 18.301], [-4.455, 7.927, 18.413], [-6.388, 3.877, 18.387], [2.319, 4.593, 20.86], [0.258, 0.669, 20.55], [-0.373, 5.988, 20.742], [-2.458, 1.943, 20.624], [-3.076, 7.261, 20.863], [-5.012, 3.285, 20.735], [-0.068, 3.324, 20.573], [1.972, 7.255, 20.565], [-2.732, 4.561, 20.759], [-0.743, 8.619, 20.613], [-5.371, 5.957, 20.603], [-3.386, 9.882, 20.624]]}}], "notes_on_the_results": {"notes": ["in cells 1, 2 and 3 the two interfaces together are rich in the semiconductor's anions, as the search could choose among a face's endings and add atoms; a real contact with fewer to draw on could have another barrier", "at electron barriers under 0.22 eV the Fermi level is inside r²SCAN's own conduction band, whose electrons may hold the barrier up", "in 2 of its 3 cells the two crystals have mixed, so the interface isn't abrupt: the barrier there is that of the mixed layer found, and not of the contact's own crystal and face, and the interface energy includes the heat of that reaction, as far as this thin cell and short search let it go", "the search could add or remove atoms at the chemical potentials given, as if from a reservoir, and the interface energy includes what that gained; had the two crystals been their only source, with pure elements left over, the same cells would give 0.18 J/m², or less if those elements reacted in turn", "the calculated gap is 0.2 to 0.4 eV narrower than the measured one"]}, "run_times": ["structure search with the learned potential PET-MAD, 3 runs (158 to 168 atoms): 493 to 765 s each on 16 vCPUs (AMD EPYC, Intel Xeon).", "r²SCAN relaxation in our DFT code, 3 runs (158 to 168 atoms): 256 to 434 s each on 16 vCPUs (AMD EPYC).", "r²SCAN single point in our DFT code (158 atoms): 505 s on 60 vCPUs (AMD EPYC).", "r²SCAN single point in our DFT code, 2 runs (158 to 168 atoms): 206 to 274 s each on 60 vCPUs (AMD EPYC)."]}